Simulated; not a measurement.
{"title": "As₂(g) → As₂*, on InAs(001)-β2(2×4)", "sort": "adsorption of a growth species", "process": "epitaxy on InAs from the vapour, or its doping, pretreatment or contamination", "equation": "As₂(g) → As₂*", "surface": "InAs(001)-β2(2×4): two As dimers on top and one in a trench. It is clean. In the equation, * marks a group on the surface.", "molecules": ["diarsenic"], "series": [{"series": "adsorption of a growth species, as the crystal changes (reaction: As₂(g) → As₂*; face: (001)-β2(2×4); cover: none)", "what_changes": "the crystal", "here": "InAs"}, {"series": "adsorption of a growth species, as the reaction changes (crystal: InAs; face: (001)-β2(2×4); cover: none)", "what_changes": "the reaction", "here": "As₂(g) → As₂*"}, {"series": "adsorption of a growth species, as the face changes (reaction: As₂(g) → As₂*; crystal: InAs; cover: none)", "what_changes": "the face", "here": "(001)-β2(2×4)"}], "method": {"slab": "The slab has 7 atomic layers, and was built at the bulk's r²SCAN+rVV10 lattice constants. Its lowest two layers are held, as is the underside's ending of H on three dangling bonds in four. The top's reconstruction and cover were chosen, and weren't tested against others. For this record DFT relaxed all but the 56 held atoms of the slab's 124 (In₄₄As₅₆H₂₄), in a periodic cell of 17.20 by 17.20 Å at 90° (2.96 nm²) that is 22.5 Å high.", "dft": "Plane-wave PAW DFT in our DFT code, with a cutoff of 510 eV (around which the plane waves fade out), the single k-point (0.25, 0.25), Gaussian smearing of 0.02 eV and a dipole correction. Each gas is one molecule in a box, at the same cutoff. Structures were converged on r²SCAN+rVV10's own forces, to 0.03 eV/Å unless a doubt says otherwise, by our optimiser, in which a learned potential only chooses the next point. Each energy is then a single point with a search for lower electronic states, magnetic ones included. The values in HSE06-D3(BJ), rev-vdW-DF2 and RPBE are such single points on r²SCAN+rVV10's structures, and not those methods' own minima or saddles. RPBE has no dispersion term, so can put a state that dispersion binds, as it does a large adsorbed molecule, far too high.", "search": "Where a state's sites or forms were searched, that was done with the potential PET-MAD (PET-MAD-S 1.6, learned from r²SCAN without spin), with D3(BJ) added. DFT relaxed the lowest few, and its lowest is given, passing over any that were seen to have split or swapped atoms. A lower form may exist. Further starts, with the molecule across two opened dimers, were built by rule. The potential also began with the molecule inside the surface's bonds, and from the forms that like molecules took on like faces."}, "known_errors": ["This sort of step hasn't been checked against measurements. Where 17 of our saddles' energies from the gas were set against experiments, mostly for small molecules on silicon and metals, r²SCAN+rVV10 was off by 0.38 eV on average (70% of their mean size), and too low in 16. On the same structures the error was 0.30 eV (55%) in rev-vdW-DF2, 0.28 eV (51%) in RPBE.", "On our structures, mostly of non-metals, VASP's single points repeated 133 of r²SCAN+rVV10's barriers to 0.008 eV on average (1% of their mean size), and 159 reaction energies to 0.012 eV (1%). A finer k-mesh moved such values by under 0.01 eV on average (under 1%), and by 0.17 eV at most.", "Energies are electronic ones, extrapolated to no smearing, with no zero-point, thermal or entropy terms and no spin–orbit coupling. They hold for this slab and coverage, and the slab's size wasn't varied for this case."], "doubts": ["Some of these results are doubtful; see the notes after them."], "values": [{"quantity": "adsorption energy", "definition": "The energy with the molecule in the lowest place that was found, less that of the surface and the molecule apart, so it's negative where it binds. No path from the gas was calculated.", "eV": {"r²SCAN+rVV10": -2.0, "HSE06-D3(BJ)": -2.34, "rev-vdW-DF2": -1.69, "RPBE": -1.08}, "agreement": "The slab's 3 methods with dispersion agree on the sign, and span 0.65 eV, or 32% of r²SCAN+rVV10's value. RPBE, without dispersion, has the same sign as r²SCAN+rVV10."}], "states": {"about": "All of these are r²SCAN+rVV10's, unless a key names another method. An atom's number is its place in the cell, and a bonded neighbour is any atom within about 1.3 times the sum of the covalent radii, which at a saddle can be a mere contact. Bader's charges are left out where their basins were doubtful, and on a slab with covalent bonds between like atoms, where their signs can mislead. Löwdin's are on another scale, and are too positive by the electrons that their orbitals miss, as their mean shows. A slab's gap and edges are those of the whole thin slab at its k-points, surface states and underside included, so they aren't the material's own. Those points omit Γ, so they can overstate even the slab's gap, and serve only to compare states. Where a molecule has no bound empty level, its LUMO is a state of its box. The dipole is the whole cell's, and is positive where its positive end is on top.", "each": [{"state": "the surface", "formula": "In₄₄As₅₆H₂₄", "forms_relaxed_by_dft": 1, "loewdin_charges_e": {"mean of all atoms": 0.03}, "gap_eV": {"r²SCAN+rVV10": 1.1, "HSE06-D3(BJ)": 1.47}, "band_edges_from_the_vacuum_eV": {"r²SCAN+rVV10": {"highest_filled": -5.26, "lowest_empty": -4.15}, "HSE06-D3(BJ)": {"highest_filled": -5.45, "lowest_empty": -3.98}}, "dipole_e_Å": -0.65}, {"state": "As₂ in the gas", "formula": "As₂", "bonded_neighbours_Å": {"As1": "As2 2.09", "As2": "As1 2.09"}, "loewdin_charges_e": {"As1": 0.06, "As2": 0.06, "mean of all atoms": 0.06}, "homo_lumo_gap_eV": {"r²SCAN+rVV10": 3.47, "HSE06-D3(BJ)": 4.04}}, {"state": "As₂ on the surface", "formula": "In₄₄As₅₈H₂₄", "forms_relaxed_by_dft": 13, "bonded_neighbours_Å": {"As125": "As6 2.47, As4 2.47, As126 2.60", "As126": "As3 2.46, As5 2.46, As125 2.60"}, "loewdin_charges_e": {"As125": 0.08, "As126": 0.08, "mean of all atoms": 0.03}, "gap_eV": {"r²SCAN+rVV10": 1.2, "HSE06-D3(BJ)": 1.55}, "band_edges_from_the_vacuum_eV": {"r²SCAN+rVV10": {"highest_filled": -5.31, "lowest_empty": -4.11}, "HSE06-D3(BJ)": {"highest_filled": -5.5, "lowest_empty": -3.95}}, "dipole_e_Å": -0.71, "positions_Å": "As3 4.58 6.44 16.35; As4 8.52 6.42 16.35; As5 4.58 10.77 16.36; As6 8.52 10.77 16.37; As125 7.85 8.59 17.32; As126 5.25 8.60 17.32"}]}, "notes_on_the_results": {"doubts": ["With the molecule on it, the slab's own As3–As5 and As4–As6 parted, so the adsorption energy includes that opening."]}, "run_times": ["relaxations with the learned potential PET-MAD and D3(BJ), 2 runs (126 atoms): 106 to 309 s each on 8 vCPUs (Intel Xeon).", "r²SCAN+rVV10 relaxation in our DFT code, with the learned potential PET-MAD choosing the steps, 14 runs (124 to 126 atoms): 128 to 773 s each on 16 vCPUs (AMD EPYC, Intel Xeon).", "r²SCAN+rVV10 single point in our DFT code, with a search for lower electronic states, 14 runs (124 to 126 atoms): 189 to 748 s each on 16 vCPUs (AMD EPYC, AMD EPYC 9755, Intel Xeon, Intel Xeon 6975P-C).", "rev-vdW-DF2 single point in our DFT code, with a search for lower electronic states, 2 runs (124 to 126 atoms): 201 to 213 s each on 16 vCPUs (AMD EPYC, Intel Xeon).", "RPBE single point in our DFT code, with a search for lower electronic states, 2 runs (124 to 126 atoms): 144 to 205 s each on 16 vCPUs (AMD EPYC, Intel Xeon).", "HSE06-D3(BJ) single point in our DFT code, with a search for lower electronic states, 2 runs (124 to 126 atoms): 40 to 46 s each on one H100.", "r²SCAN+rVV10 relaxation of a molecule in our DFT code, with the learned potential PET-MAD choosing the steps (2 atoms): 14 s on 8 vCPUs (AMD EPYC).", "r²SCAN+rVV10 single point of a molecule in our DFT code, with a search for lower electronic states (2 atoms): 20 s on 8 vCPUs (AMD EPYC).", "rev-vdW-DF2 single point of a molecule in our DFT code, with a search for lower electronic states (2 atoms): 10 s on 8 vCPUs (AMD EPYC).", "RPBE single point of a molecule in our DFT code, with a search for lower electronic states (2 atoms): 8 s on 8 vCPUs (AMD EPYC).", "HSE06-D3(BJ) single point of a molecule in our DFT code, with a search for lower electronic states (2 atoms): 11 s on 8 vCPUs (AMD EPYC).", "ωB97M-V single point of a molecule in our DFT code, with a search for lower electronic states (2 atoms): 32 s on 8 vCPUs (AMD EPYC)."]}